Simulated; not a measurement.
{"formula": "TeO3", "space_group": "R-3c", "property": "point defect", "of": {"defect": "Nb on Te's site"}, "method": {"name": "r²SCAN supercell at one k-point, searched from several starting structures in PBEsol, relaxed in VASP, given its energies by single points in our DFT code, corrected for its size, and set against HSE06's band edges", "program": "VASP 6.6.1 for the supercells' structures, with our DFT code for their energies, our DFT code for the band edges and the permittivity, and pydefect 0.10.1 for the correction", "known_error": "Twenty-four acceptors' levels were 0.26 eV from measured ones on average, and mostly too deep, and localised holes were up to 0.8 eV too deep; formation energies were 0.5 eV off for Schottky and Frenkel pairs, nearly all in halides, and a like calculation of neutral oxygen vacancies was 0.8 eV off. All those tests but the oxygen vacancies' had VASP's energies for the supercells, and not our DFT code's. The cells weren't relaxed again in our DFT code, which would usually change the energies only slightly. A capture's relaxation and emission peak are more sensitive to that."}, "notes": ["Charges from +3 to −1 were calculated, in a supercell of 64 atoms whose images lie 9.9 Å apart. There, at one mean-value k-point, away from Γ, VASP relaxed 18 defect structures with PBEsol, and then, with r²SCAN, the best at each charge that the defect held. A relaxation stops, often at its first step in the second functional, once it is predicted to gain under 4 meV more in the first or 8 meV in the second, and that gain is counted. One that runs out of steps may have up to 50 meV left. The size correction (after Kumagai and Oba) uses a static permittivity of 11.6 to 14.7 by axis.", "Where Nb has a partly filled d or f shell, its levels are less sure, since r²SCAN misplaces such a shell.", "The remaining notes are on the crystal's structure and ground state.", "The gap in r²SCAN is typically 20 to 30% too narrow, by our tests."], "caution": "Some of these results are doubtful; see the notes after them.", "values": {"host_band_gap_eV": 2.93, "stable_charges": null, "transition_levels": [{"charges": "+3/+2", "above_valence_band_eV": null, "below_conduction_band_eV": null}, {"charges": "+2/+1", "above_valence_band_eV": null, "below_conduction_band_eV": null}, {"charges": "+1/0", "above_valence_band_eV": null, "below_conduction_band_eV": null}, {"charges": "0/-1", "above_valence_band_eV": 1.21, "below_conduction_band_eV": 1.72, "kind": "hole localised at the defect"}], "formation_energy_with_fermi_level_at_valence_band_top_eV": {"+3": null, "+2": null, "+1": null, "0": 1.83, "-1": 3.04}, "formation_energy_with_fermi_level_in_mid_gap_eV": 1.57, "growth_for_these_energies": {"chemical_potentials_from_elements_at_0_K_eV": {"Nb": -8.99, "Te": -2.39}, "in_equilibrium_with": ["solid Te₂O₅ from the Materials Project", "solid Nb₂O₅ from the Materials Project"]}, "unpaired_electrons": {"+3": null, "+2": null, "+1": 0, "0": 1, "-1": 0}, "capture_of_a_carrier": {"charge_before": 0, "captures": "electron", "zero_phonon_line_eV": 1.72, "relaxation_energy_eV": 1.06, "mean_phonon_energy_meV": 56, "huang_rhys_factor": 19.0, "classical_barrier_to_nonradiative_capture_eV": 0.1, "emission_peak_if_radiative_eV": 0.66, "emission_width_at_300_K_eV": 0.64}}, "structure": {"cell": {"a": 4.945, "c": 13.079}, "sites": [["Te", "6b", 0, 0, 0], ["O", "18e", 0.3644, 0, 0.25]], "relaxed_in": "r²SCAN", "starting_structure": "a measured one from the Crystallography Open Database"}, "ground_state": {"method": "r²SCAN", "program": "our DFT code", "energy_above_hull_meV_per_atom": 0, "magnetic_order": "none"}, "notes_on_the_results": {"notes": ["Aligned by the mean electrostatic potential, HSE06's valence-band top lies 0.90 eV below r²SCAN's, and its conduction-band bottom 0.14 eV above r²SCAN's, whose gap is 1.90 eV with the supercell's settings. These values leave out spin–orbit coupling, which hardly changes the ground state's gap. Unless it is said below, a deep level stays put while those edges move, so its depth changes by that edge's shift.", "The formation energies and levels are from single points in our DFT code with r²SCAN, at the same k-point, on the structures that VASP relaxed: the perfect cell's and the defect's at charges of +3, +2, +1, 0 and −1, and also as the trapped hole distorts it. The elements' energies are our DFT code's too, as the chemical potentials are. The structures, the spins, the orbitals that decide which states count and the relaxation that follows a capture are VASP's. So are r²SCAN's own gap and band edges above, and the energy by which the perfect crystal traps a carrier, which therefore compares only roughly with the energies here.", "At the level (0/−1) the hole is localised on a single O (one with 1 Nb and 1 Te neighbours). Its energy is taken from the orbital that it empties, in the distorted cell with that orbital filled, since r²SCAN would spread it out, and moves with the valence-band top from r²SCAN to HSE06.", "At a charge of −1, it has 6 O at 1.98 Å, where Te had 6 O at 1.92 Å. At a charge of +2, with one unpaired electron and 83% of the atoms' spin on two O, it has 6 O at 1.85 to 2.23 Å, where Te had 6 O at 1.92 Å, and lies 0.4 Å off the site, and one O atom has moved 1.2 Å off its site. At a charge of +3, it has 5 O at 1.81 to 2.20 Å, where Te had 6 O at 1.92 Å, and lies 0.4 Å off the site, and one O atom has moved 1.8 Å off its site. At a charge of 0 the defect has the localised hole. 74% of its orbital is on one O, with 6% on another O nearby. The first O's bond to Te, of 1.85 Å, lengthens by 0.07 Å, and its bond to Nb, of 1.98 Å, lengthens by 0.24 Å.", "By these energies the crystal can't form from O₂ at 1000 K and 1 bar (−1.10 eV for O), so the growth that needs the least of that gas is taken, whether or not it is the best.", "At a charge of 0 the defect can capture an electron from the conduction-band bottom, which frees 1.72 eV. The atoms then move, by 2.3 amu^½ Å in mass-weighted distance, and give 1.06 eV to phonons, so the emission peaks at 0.66 eV. Of that relaxation, 0.29 eV is the correction for the cell's size, mostly for the ions' polarisation beyond it. The motion and its forces are only those within the cell. By the forces that set off that motion, the phonons' mean energy is 56 meV, and so the Huang–Rhys factor is 19. That makes the band 0.57 eV wide at half its height in the cold, and 0.64 eV at 300 K. The two states' parabolas cross 0.10 eV up, which is the classical barrier to capture without light. Any error in HSE06's gap passes into these energies. Stiff modes rule the phonons' mean energy, so the Huang–Rhys factor is a lower bound. In our tests in GaN, this method's emission peaks were 0.15 to 0.9 eV too low.", "The closed shell at a charge of +1 came out unstable beside a stable open one, from whose structure it wasn't started. So a lower form or spin of it may have been missed, and its energy and levels aren't settled. By this method a hole also traps itself in the perfect crystal, by 0.48 eV, so no more than the rest of its depth binds it to the defect.", "These numbers aren't settled, and are only for information. With the Fermi level at the valence-band top, the formation energy came out at 1.35 eV at a charge of +1.", "With the Fermi level near enough to the valence-band top its energy is below zero, so it would form until it had pushed the Fermi level back.", "The level (+3/+2) lies inside r²SCAN's own valence band, and would leave the gap if it moved with that edge to HSE06's. Its structure at a charge of +1 isn't described here, and may differ by bonds that are broken or made. This Nb has no valence electron left to give once the defect's charge is −1, so at +3 the further holes are on the host's atoms, some of which may have formed a new bond. Only the nearest neighbours are listed, so longer bonds may be left out. HSE06 often makes so wide a gap too narrow, by a few tenths of an eV or, in the widest, by over 2 eV, so levels may lie further from one edge or both than is given, and one just inside the true gap may be missed. The edges' error also passes into the formation energies of charged states, and of those with a shallow or localised carrier.", "With two or more holes, this defect may have a lower structure than the search found, since two O atoms can then bond, and not every pair was tried. So the values that this is likeliest to change aren't given, and the others are for the structures that were found.", "At one or more charges, the potentials at the distant atoms, on which the correction for the supercell's size is aligned, disagree among themselves. So that correction is unusually uncertain there, and the values that it's likeliest to spoil aren't given."]}, "run_times": {"this_property": ["Our DFT code, r²SCAN single point, 8 runs: from 5 s (8 atoms, 100 k-points) to 38 s (64 atoms, 1 k-point, spin-polarised) on 4 vCPUs, summing to 2.7 min.", "Our DFT code, HSE06 single point with band energies (8 atoms, 100 k-points, bands at 2 k-points): 22 s on 16 vCPUs (AMD EPYC).", "Our DFT code, r²SCAN single point with band energies, 2 runs (8 atoms, 6×6×6 k-mesh): 5 s (bands at 4 k-points) and 13 s (bands at 18 k-points) on 4 vCPUs.", "Our DFT code, r²SCAN DFPT Γ-point phonons, permittivity and Born charges with their ground state (8 atoms, 196 k-points, 196-point k-mesh for the density and further k-points of its own for the field's response): 22 s on 16 vCPUs (AMD EPYC).", "pydefect, finite-size charge corrections, 24 runs: 2 to 5 s each on 4 vCPUs, summing to 63 s.", "Its runs, timed or not, include those on the perfect crystal, and any on an element, but not those behind its hull of competing phases."]}}